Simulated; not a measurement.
{"formula": "V4W5Mo4", "space_group": "C2/m", "property": "Bader charges", "method": {"name": "r²SCAN, with Bader's analysis of the density", "program": "our DFT code", "known_error": "In our tests on over 100 crystals, our DFT code's and VASP's mean charges of an element differed by 0.01 e in the median, and by about 0.3 e at most, in perchlorates, where our DFT code's match a calculation with all the electrons."}, "notes": ["Sites are numbered by element in the order of the structure's list, and are given only where an element's atoms differ by 0.05 e or more.", "A Bader charge is not an oxidation state: in a salt it's usually smaller, and in an alloy it also counts how the atoms share the space.", "Our own script averages the atoms' charges, and gives any maximum of the density on a bond between two like atoms of a non-metal or metalloid to those atoms.", "Electrons between the atoms, as in an electride, count as an atom's unless the density has a maximum there.", "The values leave out spin–orbit coupling."], "values": {"mean_charges_e": {"V": 0.62, "W": -0.34, "Mo": -0.2}, "charges_of_unlike_sites_e": {"W1": -0.11, "W2": -0.31, "W3": -0.48, "Mo1": -0.26, "Mo2": -0.13}, "mean_basin_volumes_Å3": {"V": 11.3, "W": 17.2, "Mo": 16.0}}, "structure": {"cell": {"a": 12.818, "b": 4.401, "c": 8.061, "beta": 120.91}, "sites": [["V", "4i", 0.0744, 0, 0.6881], ["V", "4i", 0.3856, 0, 0.4603], ["W", "2a", 0, 0, 0], ["W", "4i", 0.306, 0, 0.7658], ["W", "4i", 0.4615, 0, 0.1591], ["Mo", "4i", 0.1524, 0, 0.3873], ["Mo", "4i", 0.2321, 0, 0.0779]], "relaxed_in": "r²SCAN", "starting_structure": "a calculated one from the Alexandria database"}, "ground_state": {"method": "r²SCAN", "program": "our DFT code", "energy_above_hull_meV_per_atom": 29, "magnetic_order": "none"}, "run_times": {"this_property": ["Our DFT code, r²SCAN single point with Bader charges (13 atoms, 450 k-points): 42 s on 16 vCPUs (AMD EPYC)."]}}